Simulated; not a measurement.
{"formula": "MnCrSe4", "space_group": "C2/m", "property": "band gap", "method": {"name": "HSE06, without phonons or spin–orbit coupling", "program": "dft", "known_error": "In our tests HSE06 left no gap in two magnets that are measured to have one of about 1 eV or more."}, "notes": ["The calculation keeps the crystal's symmetry, so it could miss a gap that needs orbitals or charges to order, or atoms to pair.", "The remaining notes are on the crystal's structure and ground state.", "Without a U, r²SCAN+rVV10 can turn an insulating sulfide or selenide with moments into a metal, as r²SCAN did GaV₄S₈ in our tests, though most such metals had no gap in HSE06 either.", "r²SCAN+rVV10 can give a metal moments that are too large, or that the real one lacks, and can choose the wrong order."], "structure": {"cell": {"a": 12.881, "b": 3.547, "c": 6.141, "beta": 118.46}, "sites": [["Mn", "2a", 0, 0, 0], ["Cr", "2d", 0, 0.5, 0.5], ["Se", "4i", 0.1246, 0, 0.7933], ["Se", "4i", 0.3761, 0, 0.7118]], "relaxed_in": "r²SCAN+rVV10", "starting_structure": "a calculated one from the Alexandria database"}, "values": {"band_gap_eV": 0.0}, "ground_state": {"method": "r²SCAN+rVV10", "program": "dft", "energy_above_hull_meV_per_atom": 3, "band_gap_eV": 0.0, "magnetic_order": "ferromagnetic"}, "notes_on_the_results": {"notes": ["Neither spin has a gap at the Fermi level in HSE06."]}, "run_times": {"this_property": ["HSE06 single point with band energies, 2 runs (6 atoms, 135 k-points, bands at 8 k-points, spin-polarised): 49 to 96 s each on 16 vCPUs.", "PBEsol+U single point, 6 runs (6 atoms, 36 k-points, spin-polarised): 6 to 12 s each on 4 vCPUs (Intel Xeon), summing to 50 s.", "PBEsol+U search for the lowest filling of the orbitals (6 atoms, 36 k-points, spin-polarised, light settings): 49 s on 4 vCPUs (Intel Xeon).", "Together these used 45 vCPU-minutes."]}}